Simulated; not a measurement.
{"formula": "K2BaSrBr6", "space_group": "P2_1/c", "property": "Bader charges", "method": {"name": "r²SCAN+rVV10, with Bader's analysis of the density", "program": "our DFT code", "known_error": "In our tests on over 100 crystals, our DFT code's and VASP's mean charges of an element differed by 0.01 e in the median, and by about 0.3 e at most, in perchlorates, where our DFT code's match a calculation with all the electrons."}, "notes": ["A Bader charge is not an oxidation state: in a salt it's usually smaller, and in an alloy it also counts how the atoms share the space.", "Our own script averages the atoms' charges, and gives any maximum of the density on a bond between two like atoms of a non-metal or metalloid to those atoms.", "The remaining notes are on the crystal's structure and ground state.", "The gap of a halide in r²SCAN+rVV10 is typically 25 to 35% too narrow, by our tests."], "structure": {"cell": {"a": 7.72, "b": 8.491, "c": 13.711, "beta": 123.82}, "sites": [["K", "4e", 0.2879, 0.0922, 0.7515], ["Ba", "2a", 0, 0, 0], ["Sr", "2d", 0.5, 0, 0.5], ["Br", "4e", 0.1092, 0.0621, 0.2583], ["Br", "4e", 0.2559, 0.6807, 0.0733], ["Br", "4e", 0.4082, 0.1937, 0.0757]], "relaxed_in": "r²SCAN+rVV10", "starting_structure": "a calculated one from the Alexandria database"}, "values": {"mean_charges_e": {"K": 0.86, "Ba": 1.56, "Sr": 1.59, "Br": -0.81}, "mean_basin_volumes_Å3": {"K": 23.0, "Ba": 28.1, "Sr": 19.3, "Br": 46.6}}, "ground_state": {"method": "r²SCAN+rVV10", "program": "our DFT code", "energy_above_hull_meV_per_atom": 58, "magnetic_order": "none"}, "run_times": {"this_property": ["Our DFT code, r²SCAN+rVV10 single point with Bader charges (20 atoms, 60 k-points): 35 s on 16 vCPUs (Intel Xeon)."]}}